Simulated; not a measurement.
{"formula": "BiO(IO3)", "space_group": "Pca2_1", "property": "point defect", "of": {"defect": "interstitial O"}, "method": {"name": "HSE06 supercell at one k-point, with the atoms held where r²SCAN+rVV10 left them after a search in PBEsol, and corrected for its size", "program": "VASP 6.6.1, with our DFT code for the band gap and the permittivities, and pydefect 0.10.1 for the correction"}, "notes": ["Charges from +2 to −2 were calculated, in a supercell of 96 atoms whose images lie 11.4 Å apart. There, at one mean-value k-point, away from Γ, VASP relaxed 16 defect structures with PBEsol, and then, with r²SCAN+rVV10, the best at each charge that the defect held. A relaxation stops, often at its first step in the second functional, once it is predicted to gain under 4 meV more in the first or 8 meV in the second, and that gain is counted. One that runs out of steps may have up to 50 meV left. The size correction (after Kumagai and Oba) uses a static permittivity of 17 to 41 by axis.", "Each charge's spin was chosen at a k-point that splits degenerate levels, and in PBEsol unless another came close there, so a higher one may be the true one. Only its likeliest places were calculated, so a lower one may have been missed. Only the nearest neighbours are listed, so longer bonds may be left out.", "In such a compound of Bi, HSE06's gap may be too wide as well as too narrow, and the levels' depths err with it.", "The remaining notes are on the crystal's structure and ground state.", "Without spin–orbit coupling, a wide gap in r²SCAN+rVV10 of an oxide of Bi is typically within about 10% of the measured edge of absorption.", "With spin–orbit coupling a gap in r²SCAN+rVV10 is usually too narrow, so it needn't be nearer the real one than the gap without."], "caution": "Some of these results are doubtful; see the notes after them.", "values": {"host_band_gap_eV": 3.54, "stable_charges": [2, 1, 0, -2], "transition_levels": [{"charges": "+2/+1", "above_valence_band_eV": 0.61, "below_conduction_band_eV": 2.93}, {"charges": "+1/0", "above_valence_band_eV": 1.09, "below_conduction_band_eV": 2.46}, {"charges": "0/-2", "above_valence_band_eV": 1.8, "below_conduction_band_eV": 1.74}]}, "structure": {"cell": {"a": 5.621, "b": 11.016, "c": 5.702}, "sites": [["Bi", "4a", 0.016, 0.1102, 0], ["I", "4a", 0.0021, 0.368, 0.4776], ["O", "4a", 0.1177, 0.2189, 0.3859], ["O", "4a", 0.1531, 0.7017, 0.227], ["O", "4a", 0.2398, 0.001, 0.7359], ["O", "4a", 0.2418, 0.4315, 0.1342]], "relaxed_in": "r²SCAN+rVV10", "starting_structure": "a measured one from the Crystallography Open Database"}, "ground_state": {"method": "r²SCAN+rVV10", "program": "our DFT code", "energy_above_hull_meV_per_atom": 0, "magnetic_order": "none"}, "notes_on_the_results": {"notes": ["VASP then ran HSE06 on five of the defect's structures and on the perfect cell, with the atoms held. Those are the states that were stable in r²SCAN or might become so, and the hybrid hasn't tested any other charge. The valence-band top is the perfect cell's highest level, moved by r²SCAN's step from its k-point to the true top, and the gap of 3.5 eV is HSE06's by our DFT code. These values leave out spin–orbit coupling, which narrows the ground state's gap by 0.23 eV.", "As the Fermi level rises through the gap, the defect's charge goes from +2 to +1, then 0, then −2. (+2/+1) lies 0.61 eV above the valence-band top and 2.93 eV below the conduction-band bottom. (+1/0) lies 1.09 eV above the valence-band top and 2.46 eV below the conduction-band bottom. (0/−2) lies 1.80 eV above the valence-band top and 1.74 eV below the conduction-band bottom. It takes more than one electron at once (negative U), and there the charge −1 lies 0.32 eV higher.", "Counting from the valence-band top, the study from r²SCAN+rVV10's energies, in the same gap, has (+2/+1) at 0.83 eV; (+1/0) at 1.13 eV; (0/−2) at 1.67 eV.", "At a charge of −2, it has 1 I at 1.94 Å and 1 Bi at 2.30 Å, and one O atom has moved 1.3 Å away from it. At a charge of 0, it has 1 O at 1.44 Å. At a charge of +1, with one unpaired electron and 68% of the atoms' spin on two O, it has 1 O at 1.38 Å. At a charge of +2, it has 1 O at 1.38 Å.", "At a charge of +1, HSE06 leaves a force of 1.9 eV/Å, net of any in the perfect cell, on an atom, so that state might gain up to some tenths of an eV by relaxing."], "on_the_method": {"known_error": "This sort of defect wasn't checked systematically, but donors' levels deeper than 0.1 eV were 0.3 eV from measured ones on average, and anion vacancies' 0.5 eV."}}, "run_times": {"this_property": ["Our DFT code, r²SCAN single point (24 atoms, 24 k-points): 15 s on 4 vCPUs (AMD EPYC).", "Our DFT code, r²SCAN single point (24 atoms, 120 k-points): 10 s on 16 vCPUs (AMD EPYC).", "Our DFT code, r²SCAN single point with band energies, 3 runs (24 atoms, 24 k-points): from 13 s (bands at 48 k-points) to 21 s (bands at 61 k-points) on 16 vCPUs, summing to 54 s.", "Our DFT code, HSE06 single point with band energies (24 atoms, 24 k-points, bands at 4 k-points): 2.8 min on 16 vCPUs (AMD EPYC).", "Our DFT code, r²SCAN single point with band energies (24 atoms, 75 k-points, bands at 4 k-points): 31 s on 4 vCPUs (AMD EPYC).", "Our DFT code, r²SCAN DFPT Γ-point phonons, permittivity and Born charges with their ground state (24 atoms, 24 k-points, further k-points of its own for the field's response): 1.8 min on 16 vCPUs (AMD EPYC).", "Our DFT code, r²SCAN DFPT Γ-point phonons with their ground state (24 atoms, 100 k-points): 3.3 min on 16 vCPUs (AMD EPYC).", "pydefect, finite-size charge corrections, 19 runs: 2 to 3 s each on 4 vCPUs (Intel Xeon), summing to 41 s.", "Its runs, timed or not, include those on the perfect crystal, and the semilocal search for the defect's structures."]}}